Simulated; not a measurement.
{"material": "amorphous SiO₂/largely crystalline HfO₂ with an oxide layer of 75% Zr and 25% Ge", "family": "dipole layers between amorphous silica and largely crystalline hafnia", "design": {"dopant": "Zr", "codopant": "Ge", "share": 25}, "added_cations_1e14_per_cm2": {"Ge": 1.81, "Zr": 5.44}, "method": "Learned potentials made this structure. NEP89 quenched the two films, and PET-MAD relaxed them, and then, with every mass set to 25 u, melted the middle of the stack at 5000 K, held it at 3200 K for 4.5 ps, cooled it to 1400 K in 9 ps and then to 100 K, and relaxed it. r²SCAN at 500 eV (PAW, Γ point, dipole correction) then relaxed it for up to 12 steps, towards 0.12 eV/Å. Atoms tagged 0 stayed where the potentials put them, and those tagged 2 moved as one body. The undoped stacks' and crystalline oxides' values were calculated beforehand in the DFT code, with the same PAW files. A threshold shift is the vacuum step of a blank, which is the same stack with a layer of HfO₂, less this stack's.", "check_against_measurements": "This method missed its check: for six elements, differences between mean shifts were 0.32 V off, where 0.25 was allowed and predicting no change gives 0.44. That supports a large change's direction, and not its size. The other quantities are unchecked. No measured shift was compared for Ge. No measured shift was compared for Zr.", "limits": "There is no silicon channel, gate metal or fixed charge, and the layer was put at the interface by hand. The potentials have no explicit long-range electrostatics. PET-MAD's energies favour large dipoles more than r²SCAN's do, so it probably exaggerates differences between layers. The slab's free faces can set its gap. The melt's height is fixed by an assumed volume for each oxide, which the added thickness mostly repeats.", "note": "This is one small glass. Its step scatters from glass to glass by 0.6 to 1.2 V, depending on the layer, so only the mean of many is a prediction. A state's shares are as the DFT code divides it among the atoms, and another division would give other shares.", "zero_of_the_shifts": "The blank only adds HfO₂ to HfO₂, which should shift nothing, yet its vacuum step lies 0.26 ± 0.05 V from that of the stack with no layer, for an unknown cause. So the zero of these shifts is unsure by about that much, and those from the blank were mostly more negative than the measured ones. This layer's mean shift is negative from the blank and positive from the stack with no layer, so the calculation doesn't show which way it moves a threshold.", "threshold_shift_of_all_cells_V": {"mean": -0.097, "standard_error": 0.07, "cells": 127, "mean_from_the_stack_with_no_layer": 0.168}, "r2SCAN": {"vacuum_step_hafnia_less_silica_eV": -1.012, "slab_gap_eV": 4.061, "highest_filled_state_shares": {"O": 0.95, "Si": 0.0, "Hf": 0.05, "Zr": 0.0, "Ge": 0.0}, "lowest_empty_state_shares": {"O": 0.36, "Si": 0.02, "Hf": 0.02, "Zr": 0.57, "Ge": 0.03}, "threshold_shift_V": -0.911, "largest_force_left_eV_per_angstrom": 0.079, "dopants": {"Ge": {"effective_coordination_number": 3.95, "oxygen_bond_angstrom": 1.76, "share_of_its_oxygens_on_Si": 0.5, "share_of_its_oxygens_on_Hf": 0.25}, "Zr": {"effective_coordination_number": 5.06, "oxygen_bond_angstrom": 2.063, "share_of_its_oxygens_on_Si": 0.33, "share_of_its_oxygens_on_Hf": 0.54}}, "Si_O_Si_bridges": 42, "oxygens_on_one_Si": 12, "O_O_bonds": 0}, "structure_from_the_learned_potentials": {"cell_angstrom": [10.5, 10.5, 29.0], "elements": "O O O O O Si O Si O O O O Si O Si O Si O Si O O O O Si O Si Si Si O Si O O O Si O Si Si O Si Si O O Si O O Si O Si O O O O O O O Si Si O O O O Si O O O O O O Si O O Si O O O O Hf O Hf Hf Hf Hf O O O O O O O Hf O O O O O O Hf O Hf Hf O O O O O O Hf O O O O Hf O Hf O O O Hf O Hf O O O O Hf O O O O O Hf Hf Hf O O Hf Hf O O Hf O Hf Hf Hf O O Zr O O Ge O O O O Zr O O Zr Zr Zr Zr O O O O O O Ge", "tags": "111010001010100110011111111010010001111111010010001100111010000001000010112111222221212221211121221211112122112121212222221122122212111112112112111111111111111111111111", "positions_angstrom": [[3.362, 0.518, 12.424], [2.758, 7.96, 9.942], [7.208, 6.39, 9.472], [7.817, 4.798, 7.877], [0.889, 4.735, 11.605], [1.522, 1.25, 6.127], [5.402, 3.393, 7.621], [4.64, 0.647, 6.258], [2.148, 5.783, 16.28], [2.52, 8.545, 5.307], [4.671, 4.791, 9.582], [1.077, 5.396, 6.607], [4.315, 0.343, 9.254], [9.558, 6.74, 7.839], [8.636, 4.002, 6.721], [9.348, 1.313, 9.385], [4.115, 8.317, 10.81], [3.071, 0.876, 6.013], [10.462, 2.067, 8.48], [5.134, 7.146, 10.587], [3.8, 8.351, 12.364], [10.31, 7.103, 12.114], [6.555, 1.27, 16.322], [10.026, 5.591, 11.647], [4.391, 2.502, 18.695], [9.835, 8.204, 13.209], [7.747, 10.312, 12.827], [1.106, 8.886, 6.024], [10.208, 2.361, 11.688], [4.436, 5.568, 5.626], [0.708, 10.421, 5.564], [0.839, 2.989, 9.53], [4.964, 9.688, 5.624], [10.241, 6.297, 6.419], [1.336, 2.779, 5.521], [8.395, 6.684, 15.495], [5.851, 5.822, 10.173], [8.026, 0.888, 11.674], [3.774, 1.833, 11.647], [8.894, 1.905, 10.839], [6.219, 5.103, 11.596], [9.49, 5.459, 10.116], [2.011, 4.146, 6.153], [8.794, 9.174, 12.403], [1.316, 8.785, 7.651], [4.153, 4.334, 8.105], [2.48, 2.798, 11.658], [5.995, 3.208, 6.096], [0.04, 7.7, 5.641], [4.352, 5.691, 7.246], [9.018, 4.913, 12.731], [8.756, 7.61, 14.251], [7.597, 3.036, 5.99], [9.241, 5.176, 5.752], [2.813, 10.345, 8.954], [1.014, 3.202, 11.125], [8.403, 4.311, 14.11], [9.753, 3.099, 7.462], [7.539, 5.457, 14.88], [5.626, 4.54, 5.231], [3.855, 8.33, 7.546], [4.02, 8.399, 5.916], [4.667, 7.1, 5.18], [5.421, 1.825, 5.492], [1.115, 1.322, 7.672], [7.756, 3.085, 10.621], [2.792, 3.655, 7.507], [5.012, 0.698, 7.842], [2.661, 8.774, 8.568], [3.067, 4.83, 5.112], [4.297, 1.705, 10.117], [8.626, 5.834, 8.807], [2.134, 8.159, 20.009], [5.817, 0.302, 20.15], [2.243, 1.944, 23.887], [3.781, 7.907, 18.157], [2.203, 6.724, 18.501], [5.702, 4.95, 20.214], [7.493, 8.341, 23.46], [2.242, 5.755, 22.365], [0.493, 8.342, 23.463], [0.493, 3.091, 23.462], [7.493, 6.868, 22.072], [10.199, 3.177, 17.921], [0.492, 9.593, 21.878], [0.862, 8.231, 17.779], [0.494, 1.62, 22.073], [5.744, 7.196, 23.886], [0.493, 4.343, 21.88], [7.556, 4.288, 19.751], [9.241, 9.635, 23.834], [7.717, 5.456, 18.178], [7.221, 2.554, 18.786], [7.822, 7.678, 16.655], [9.242, 1.944, 23.886], [9.276, 0.203, 20.31], [3.994, 8.341, 23.464], [7.492, 1.619, 22.072], [7.659, 9.817, 16.266], [5.742, 5.755, 22.364], [4.326, 1.069, 14.708], [3.757, 5.222, 18.122], [2.048, 2.921, 19.775], [4.965, 6.351, 15.897], [2.242, 7.195, 23.889], [6.108, 9.362, 17.764], [5.742, 0.506, 22.362], [9.243, 7.194, 23.888], [5.93, 9.242, 15.097], [2.246, 5.469, 20.204], [3.991, 4.341, 21.881], [0.495, 9.446, 19.713], [7.492, 9.592, 21.876], [3.888, 4.106, 19.77], [3.991, 9.591, 21.879], [9.278, 5.579, 20.196], [2.24, 9.636, 23.837], [2.242, 0.506, 22.363], [0.493, 6.869, 22.073], [9.243, 0.506, 22.361], [5.742, 1.945, 23.887], [5.742, 4.387, 23.839], [7.254, 3.236, 13.508], [2.13, 3.026, 17.062], [7.492, 3.091, 23.463], [3.993, 1.619, 22.073], [0.492, 5.542, 18.294], [3.992, 6.868, 22.076], [7.49, 4.342, 21.879], [2.24, 4.386, 23.839], [9.186, 1.629, 18.803], [9.243, 5.756, 22.364], [7.292, 9.277, 19.767], [9.104, 8.286, 19.41], [5.719, 8.193, 20.135], [2.353, 1.416, 18.389], [3.983, 9.213, 19.761], [9.242, 4.384, 23.836], [3.897, 0.097, 18.166], [5.797, 1.109, 18.254], [5.743, 9.637, 23.836], [0.41, 4.125, 19.789], [9.232, 6.634, 18.251], [3.993, 3.091, 23.464], [5.124, 2.546, 12.38], [3.258, 8.844, 15.358], [2.711, 2.305, 15.28], [0.563, 8.847, 14.017], [2.279, 0.191, 20.194], [3.809, 5.128, 16.315], [0.473, 0.531, 18.436], [9.282, 2.987, 20.278], [9.628, 9.804, 16.201], [7.982, 0.396, 14.342], [4.852, 8.213, 16.485], [1.396, 3.522, 14.617], [6.105, 10.415, 12.873], [4.245, 9.661, 13.747], [0.482, 4.274, 16.272], [6.185, 1.568, 14.427], [1.002, 9.349, 15.962], [4.895, 9.628, 10.171], [9.353, 3.603, 15.149], [7.922, 0.169, 18.175], [4.285, 3.646, 15.527], [1.906, 0.617, 16.193], [9.748, 6.111, 16.212], [6.558, 3.456, 11.841]]}, "structure_after_r2SCAN": {"cell_angstrom": [10.5, 10.5, 29.0], "elements": "O O O O O Si O Si O O O O Si O Si O Si O Si O O O O Si O Si Si Si O Si O O O Si O Si Si O Si Si O O Si O O Si O Si O O O O O O O Si Si O O O O Si O O O O O O Si O O Si O O O O Hf O Hf Hf Hf Hf O O O O O O O Hf O O O O O O Hf O Hf Hf O O O O O O Hf O O O O Hf O Hf O O O Hf O Hf O O O O Hf O O O O O Hf Hf Hf O O Hf Hf O O Hf O Hf Hf Hf O O Zr O O Ge O O O O Zr O O Zr Zr Zr Zr O O O O O O Ge", "tags": "111010001010100110011111111010010001111111010010001100111010000001000010112111222221212221211121221211112122112121212222221122122212111112112112111111111111111111111111", "positions_angstrom": [[3.392, 0.44, 12.453], [2.756, 7.966, 9.945], [7.209, 6.375, 9.476], [7.817, 4.798, 7.877], [0.878, 4.704, 11.62], [1.522, 1.25, 6.127], [5.402, 3.393, 7.621], [4.64, 0.647, 6.258], [2.112, 5.536, 16.4], [2.52, 8.545, 5.307], [4.667, 4.773, 9.583], [1.077, 5.396, 6.607], [4.319, 0.341, 9.261], [9.558, 6.74, 7.839], [8.636, 4.002, 6.721], [9.346, 1.307, 9.385], [4.126, 8.295, 10.805], [3.071, 0.876, 6.013], [10.462, 2.067, 8.48], [5.138, 7.129, 10.539], [3.854, 8.285, 12.369], [10.277, 7.058, 12.152], [6.472, 1.06, 16.442], [10.006, 5.549, 11.667], [4.33, 2.214, 18.824], [9.84, 8.108, 13.315], [7.751, 10.297, 12.948], [1.106, 8.886, 6.024], [10.182, 2.351, 11.684], [4.436, 5.568, 5.626], [0.708, 10.421, 5.564], [0.838, 2.983, 9.531], [4.964, 9.688, 5.624], [10.241, 6.297, 6.419], [1.336, 2.779, 5.521], [8.412, 6.512, 15.608], [5.855, 5.793, 10.178], [8.118, 0.78, 11.739], [3.756, 1.778, 11.689], [8.874, 1.848, 10.858], [6.222, 5.067, 11.6], [9.473, 5.438, 10.128], [2.011, 4.146, 6.153], [8.735, 9.082, 12.614], [1.316, 8.785, 7.651], [4.153, 4.334, 8.105], [2.438, 2.71, 11.674], [5.995, 3.208, 6.096], [0.04, 7.7, 5.641], [4.352, 5.691, 7.246], [9.005, 4.845, 12.749], [8.865, 7.427, 14.397], [7.597, 3.036, 5.99], [9.241, 5.176, 5.752], [2.818, 10.346, 8.947], [0.998, 3.171, 11.131], [8.406, 4.215, 14.124], [9.753, 3.099, 7.462], [7.535, 5.336, 14.928], [5.626, 4.54, 5.231], [3.855, 8.33, 7.546], [4.02, 8.399, 5.916], [4.667, 7.1, 5.18], [5.421, 1.825, 5.492], [1.115, 1.322, 7.672], [7.679, 2.972, 10.665], [2.792, 3.655, 7.507], [5.012, 0.698, 7.842], [2.661, 8.774, 8.568], [3.067, 4.83, 5.112], [4.305, 1.68, 10.156], [8.626, 5.834, 8.807], [2.081, 7.854, 20.123], [5.768, -0.006, 20.261], [2.187, 1.602, 24.0], [3.725, 7.647, 18.231], [2.157, 6.453, 18.603], [5.649, 4.639, 20.334], [7.436, 7.999, 23.573], [2.185, 5.413, 22.478], [0.436, 8.0, 23.576], [0.436, 2.749, 23.575], [7.436, 6.526, 22.185], [10.141, 2.902, 18.005], [0.435, 9.251, 21.991], [0.829, 8.004, 17.874], [0.437, 1.278, 22.186], [5.687, 6.854, 23.999], [0.437, 4.001, 21.993], [7.497, 3.99, 19.862], [9.184, 9.293, 23.947], [7.649, 5.169, 18.288], [7.171, 2.261, 18.914], [7.839, 7.487, 16.777], [9.185, 1.602, 23.999], [9.217, -0.103, 20.413], [3.937, 7.999, 23.577], [7.435, 1.276, 22.185], [7.606, 9.628, 16.338], [5.685, 5.413, 22.477], [4.316, 0.932, 14.773], [3.731, 4.968, 18.237], [1.988, 2.632, 19.895], [4.892, 6.186, 15.99], [2.186, 6.852, 24.002], [6.038, 9.146, 17.811], [5.685, 0.164, 22.475], [9.186, 6.852, 24.001], [5.941, 9.002, 15.126], [2.196, 5.171, 20.309], [3.934, 3.999, 21.994], [0.441, 9.153, 19.816], [7.435, 9.25, 21.99], [3.828, 3.827, 19.878], [3.934, 9.249, 21.992], [9.219, 5.269, 20.305], [2.183, 9.294, 23.95], [2.185, 0.164, 22.476], [0.436, 6.527, 22.186], [9.186, 0.164, 22.474], [5.686, 1.603, 24.0], [5.685, 4.045, 23.952], [7.229, 3.166, 13.53], [2.105, 2.809, 17.195], [7.436, 2.748, 23.576], [3.936, 1.277, 22.187], [0.444, 5.276, 18.413], [3.936, 6.525, 22.189], [7.434, 4.0, 21.992], [2.183, 4.044, 23.952], [9.145, 1.346, 18.912], [9.186, 5.413, 22.477], [7.251, 8.99, 19.873], [9.062, 7.988, 19.537], [5.676, 7.901, 20.191], [2.308, 1.144, 18.51], [3.93, 8.914, 19.864], [9.185, 4.042, 23.949], [3.84, -0.187, 18.277], [5.744, 0.832, 18.379], [5.686, 9.294, 23.949], [0.362, 3.836, 19.897], [9.163, 6.34, 18.38], [3.936, 2.748, 23.577], [5.065, 2.532, 12.438], [3.24, 8.749, 15.375], [2.692, 2.105, 15.42], [0.59, 8.742, 14.096], [2.231, -0.117, 20.299], [3.794, 4.926, 16.434], [0.427, 0.252, 18.556], [9.245, 2.685, 20.387], [9.585, 9.652, 16.256], [7.947, 0.388, 14.468], [4.751, 8.064, 16.544], [1.388, 3.305, 14.736], [6.11, 10.43, 12.974], [4.281, 9.562, 13.784], [0.444, 4.04, 16.383], [6.152, 1.552, 14.581], [0.954, 9.173, 16.077], [4.892, 9.613, 10.166], [9.344, 3.469, 15.148], [7.878, -0.111, 18.275], [4.293, 3.434, 15.665], [1.885, 0.416, 16.347], [9.714, 5.868, 16.353], [6.504, 3.41, 11.883]]}, "run_times": ["melt and quench of 2 cells with the learned potential PET-MAD, 64 runs (168 atoms): 2,061 to 4,903 s each on 4 vCPUs (AMD EPYC, Intel Xeon).", "r²SCAN relaxation, 128 runs (168 atoms): 101 to 600 s each on 16 vCPUs (AMD EPYC, Intel Xeon).", "HSE06 single point, 4 runs (168 atoms): 434 to 776 s each on 16 vCPUs (AMD EPYC, Intel Xeon)."]}